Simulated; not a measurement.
{"material": "amorphous SiO₂/largely crystalline HfO₂ with an oxide layer of 50% In and 50% Li, at 3.6×10¹⁴ cations/cm²", "family": "thinner and thicker dipole layers between amorphous silica and largely crystalline hafnia", "design": {"dopant": "Li", "codopant": "In", "share": 50, "cations": 4}, "added_cations_1e14_per_cm2": {"In": 1.81, "Li": 1.81}, "method": "Learned potentials made this structure. NEP89 quenched the two films, and PET-MAD relaxed them, and then, with every mass set to 25 u, melted the middle of the stack at 5000 K, held it at 3200 K for 4.5 ps, cooled it to 1400 K in 9 ps and then to 100 K, and relaxed it. r²SCAN at 500 eV (PAW, Γ point, dipole correction) then relaxed it for up to 12 steps, towards 0.12 eV/Å. Atoms tagged 0 stayed where the potentials put them, and those tagged 2 moved as one body. The undoped stacks' and crystalline oxides' values were calculated beforehand in the DFT code, with the same PAW files. A threshold shift is the vacuum step of a blank, which is the same stack with a layer of HfO₂, less this stack's. The blank's layer has as many cations as this one. What HSE06 adds to the blank is taken from a blank with eight. No cell was tested for whether bonds still join the silica to the hafnia.", "check_against_measurements": "At this dose the method failed its check. With La, Al and Y, mean shifts from the blank were 0.165 V off, where predicting no shift gives 0.166, though the three came out in the measured order. From the stack with no layer, which wasn't the check's zero, they were 0.05 V off. The measured values were interpolated or scaled from other doses, and the other elements and quantities are unchecked at this one. No measured shift was compared for In. No measured shift was compared for Li.", "limits": "There is no silicon channel, gate metal or fixed charge, and the layer was put at the interface by hand. The potentials have no explicit long-range electrostatics. PET-MAD's energies favour large dipoles more than r²SCAN's do, so it probably exaggerates differences between layers. The slab's free faces can set its gap. The melt's height is fixed by an assumed volume for each oxide, which the added thickness mostly repeats.", "note": "This is one small glass. Its step scatters from glass to glass by 0.6 to 1.2 V, depending on the layer, so only the mean of many is a prediction. A state's shares are as the DFT code divides it among the atoms, and another division would give other shares.", "zero_of_the_shifts": "The blank only adds HfO₂ to HfO₂, which should shift nothing, yet its vacuum step lies 0.21 ± 0.05 V from that of the stack with no layer, for an unknown cause. So the zero of these shifts is unsure by about that much, and those from the blank were mostly more negative than the measured ones.", "threshold_shift_of_all_cells_V": {"mean": -0.477, "standard_error": 0.083, "cells": 128, "mean_from_the_stack_with_no_layer": -0.264}, "r2SCAN": {"vacuum_step_hafnia_less_silica_eV": -0.858, "slab_gap_eV": 4.215, "highest_filled_state_shares": {"O": 0.92, "Si": 0.0, "Hf": 0.05, "In": 0.01, "Li": 0.02}, "lowest_empty_state_shares": {"O": 0.52, "Si": 0.04, "Hf": 0.26, "In": 0.16, "Li": 0.01}, "threshold_shift_V": -1.025, "largest_force_left_eV_per_angstrom": 0.168, "dopants": {"In": {"effective_coordination_number": 4.49, "oxygen_bond_angstrom": 2.093, "share_of_its_oxygens_on_Si": 0.38, "share_of_its_oxygens_on_Hf": 0.62}, "Li": {"effective_coordination_number": 3.78, "oxygen_bond_angstrom": 1.861, "share_of_its_oxygens_on_Si": 0.62, "share_of_its_oxygens_on_Hf": 0.5}}, "Si_O_Si_bridges": 44, "oxygens_on_one_Si": 8, "O_O_bonds": 0}, "structure_from_the_learned_potentials": {"cell_angstrom": [10.5, 10.5, 27.0], "elements": "O O Si O O O O Si O O O Si O O O Si O Si Si O O O O O O O Si O Si Si O O O Si O O Si O Si O Si O O O O Si O O Si O Si O O O O Si O O Si O O Si Si O O Si Si O Si Si O O O Hf O Hf O Hf Hf Hf Hf Hf O O O O O Hf O O O O O O O Hf O Hf O Hf O Hf O O Hf O Hf O Hf O O O Hf O O O O Hf O O O O O Hf O Hf Hf O O O Hf O Hf O O O O Hf O Hf O O O O O In Li Li O O O In", "tags": "01110110011110011111010011011001010100000110011000001100011110110000110111122212122222121112121122212221112212111122212212121121121111112222212111111111", "positions_angstrom": [[8.967, 6.445, 8.132], [9.827, 0.164, 12.711], [2.844, 3.712, 11.477], [4.846, 6.742, 9.726], [9.405, 0.626, 8.018], [7.857, 6.574, 12.92], [9.361, 4.911, 10.307], [9.169, 3.607, 6.263], [5.308, 5.463, 5.304], [8.184, 2.987, 14.525], [6.598, 8.837, 12.208], [7.108, 7.369, 11.765], [3.493, 7.899, 11.594], [7.286, 8.563, 7.895], [1.901, 3.538, 7.544], [0.758, 10.053, 13.19], [8.533, 0.232, 10.469], [2.044, 4.374, 8.896], [9.688, 10.337, 9.351], [2.711, 9.438, 9.552], [4.008, 9.13, 7.384], [3.662, 4.634, 8.973], [6.119, 5.39, 7.736], [0.86, 5.498, 8.805], [5.656, 6.484, 12.063], [6.506, 0.738, 13.675], [3.455, 10.267, 8.38], [7.389, 4.04, 11.81], [2.932, 9.344, 11.151], [6.698, 5.622, 6.185], [3.082, 10.198, 5.222], [0.345, 0.597, 10.223], [2.336, 0.606, 7.556], [9.705, 1.018, 11.355], [7.866, 4.524, 5.837], [3.942, 2.625, 11.03], [9.377, 0.523, 6.391], [7.292, 7.122, 5.829], [1.704, 3.716, 5.942], [3.676, 7.601, 5.089], [1.979, 0.696, 5.961], [1.544, 9.429, 11.939], [5.976, 9.723, 16.307], [3.804, 6.419, 7.268], [4.608, 0.813, 8.902], [9.554, 3.893, 14.483], [6.173, 1.49, 11.02], [8.884, 2.026, 5.938], [8.414, 7.812, 8.806], [9.402, 3.874, 7.848], [4.685, 5.792, 8.46], [0.396, 0.261, 5.813], [1.72, 3.641, 10.304], [9.704, 4.624, 13.05], [2.661, 4.949, 5.379], [9.754, 5.168, 8.753], [0.123, 4.007, 5.58], [9.548, 2.569, 11.559], [1.724, 2.43, 14.129], [3.413, 5.237, 11.573], [7.719, 7.453, 10.256], [7.172, 8.71, 6.261], [8.96, 4.11, 11.659], [3.981, 0.055, 11.429], [8.358, 9.813, 5.892], [4.127, 9.036, 5.768], [3.829, 6.07, 5.686], [2.122, 2.226, 5.385], [4.263, 6.554, 11.239], [4.687, 1.259, 10.54], [5.762, 9.239, 5.595], [9.711, 8.756, 9.069], [4.888, 7.226, 14.899], [6.013, 9.444, 14.107], [1.592, 0.892, 13.594], [4.156, 9.572, 20.377], [0.654, 5.69, 21.857], [2.403, 1.735, 21.48], [3.938, 8.647, 16.299], [7.651, 4.328, 20.387], [5.864, 5.89, 17.873], [2.404, 6.987, 21.485], [9.394, 5.738, 19.905], [7.656, 8.136, 21.911], [9.392, 0.487, 19.893], [0.654, 8.133, 21.907], [4.246, 4.629, 18.283], [0.653, 4.324, 20.382], [7.637, 9.876, 18.315], [0.64, 1.879, 17.696], [7.82, 1.822, 17.644], [5.907, 8.457, 20.096], [4.1, 9.543, 14.44], [2.403, 5.737, 19.901], [0.675, 5.076, 18.166], [9.357, 5.762, 17.716], [7.651, 2.883, 21.909], [7.653, 9.574, 20.377], [9.4, 3.211, 20.093], [7.466, 3.339, 16.405], [9.403, 8.457, 20.093], [0.652, 9.573, 20.378], [7.648, 0.441, 21.851], [4.395, 7.132, 17.635], [7.914, 8.644, 16.691], [5.362, 4.155, 13.851], [9.399, 1.737, 21.479], [5.902, 3.211, 20.095], [0.66, 8.897, 16.323], [5.905, 5.74, 19.903], [4.156, 9.812, 18.162], [2.361, 10.13, 16.269], [6.238, 6.061, 14.174], [7.316, 7.995, 14.941], [4.155, 0.438, 21.85], [2.405, 3.208, 20.09], [0.654, 2.881, 21.902], [9.529, 0.769, 17.879], [5.901, 0.488, 19.891], [4.154, 8.132, 21.907], [2.816, 4.906, 15.993], [2.404, 8.458, 20.093], [2.198, 3.365, 12.903], [5.905, 6.987, 21.489], [7.534, 7.045, 17.855], [2.386, 0.886, 17.847], [5.902, 1.734, 21.48], [7.71, 4.487, 18.198], [4.073, 1.843, 17.91], [0.646, 0.44, 21.85], [5.768, 0.741, 17.726], [9.373, 10.073, 16.27], [2.592, 5.798, 17.645], [2.135, 7.567, 16.668], [9.761, 7.493, 16.802], [0.628, 9.796, 18.26], [7.65, 5.691, 21.867], [9.402, 6.988, 21.489], [4.15, 2.88, 21.909], [4.154, 4.324, 20.384], [2.401, 0.485, 19.897], [0.614, 8.991, 14.35], [4.154, 5.69, 21.859], [6.303, 5.056, 16.062], [5.815, 2.278, 16.184], [6.443, 2.603, 12.88], [3.081, 0.438, 14.7], [7.003, 10.438, 11.451], [0.344, 2.97, 14.739], [9.234, 4.714, 15.902], [2.865, 2.195, 15.23], [4.296, 3.611, 15.637]]}, "structure_after_r2SCAN": {"cell_angstrom": [10.5, 10.5, 27.0], "elements": "O O Si O O O O Si O O O Si O O O Si O Si Si O O O O O O O Si O Si Si O O O Si O O Si O Si O Si O O O O Si O O Si O Si O O O O Si O O Si O O Si Si O O Si Si O Si Si O O O Hf O Hf O Hf Hf Hf Hf Hf O O O O O Hf O O O O O O O Hf O Hf O Hf O Hf O O Hf O Hf O Hf O O O Hf O O O O Hf O O O O O Hf O Hf Hf O O O Hf O Hf O O O O Hf O Hf O O O O O In Li Li O O O In", "tags": "01110110011110011111010011011001010100000110011000001100011110110000110111122212122222121112121122212221112212111122212212121121121111112222212111111111", "positions_angstrom": [[8.967, 6.445, 8.132], [10.195, 0.26, 12.809], [3.037, 3.786, 11.401], [4.928, 6.761, 9.699], [9.405, 0.626, 8.018], [8.108, 6.68, 12.953], [9.399, 4.884, 10.321], [9.169, 3.607, 6.263], [5.308, 5.463, 5.304], [8.935, 3.054, 14.62], [6.825, 8.862, 12.158], [7.284, 7.382, 11.776], [3.78, 7.988, 11.649], [7.286, 8.563, 7.895], [1.901, 3.538, 7.544], [1.125, 10.147, 13.283], [8.684, 0.22, 10.597], [2.042, 4.382, 8.899], [9.735, 10.361, 9.37], [2.826, 9.421, 9.595], [4.008, 9.13, 7.384], [3.655, 4.657, 8.967], [6.119, 5.39, 7.736], [0.86, 5.498, 8.805], [5.879, 6.441, 12.038], [7.197, 0.75, 13.41], [3.455, 10.267, 8.38], [7.723, 4.198, 12.236], [3.156, 9.398, 11.176], [6.698, 5.622, 6.185], [3.082, 10.198, 5.222], [0.451, 0.604, 10.184], [2.336, 0.606, 7.556], [9.904, 1.009, 11.418], [7.866, 4.524, 5.837], [4.1, 2.736, 10.828], [9.377, 0.523, 6.391], [7.292, 7.122, 5.829], [1.704, 3.716, 5.942], [3.676, 7.601, 5.089], [1.979, 0.696, 5.961], [1.786, 9.517, 11.966], [6.805, 9.812, 16.379], [3.804, 6.419, 7.268], [4.608, 0.813, 8.902], [10.226, 4.038, 14.5], [6.311, 1.6, 10.934], [8.884, 2.026, 5.938], [8.414, 7.812, 8.806], [9.402, 3.874, 7.848], [4.685, 5.792, 8.46], [0.396, 0.261, 5.813], [1.79, 3.706, 10.352], [10.232, 4.671, 12.996], [2.661, 4.949, 5.379], [9.754, 5.168, 8.753], [0.123, 4.007, 5.58], [9.673, 2.568, 11.572], [2.309, 2.482, 14.17], [3.574, 5.317, 11.555], [7.789, 7.388, 10.243], [7.172, 8.71, 6.261], [9.253, 4.144, 11.764], [4.158, 0.152, 11.43], [8.358, 9.813, 5.892], [4.127, 9.036, 5.768], [3.829, 6.07, 5.686], [2.122, 2.226, 5.385], [4.464, 6.61, 11.248], [4.815, 1.331, 10.476], [5.762, 9.239, 5.595], [9.702, 8.779, 9.059], [5.955, 7.363, 14.973], [6.833, 9.477, 14.115], [2.008, 0.946, 13.702], [5.022, 9.786, 20.407], [1.52, 5.905, 21.887], [3.269, 1.95, 21.51], [4.79, 8.814, 16.394], [8.517, 4.542, 20.417], [6.695, 6.029, 17.856], [3.27, 7.202, 21.515], [10.26, 5.953, 19.935], [8.522, 8.35, 21.942], [10.258, 0.702, 19.924], [1.52, 8.348, 21.938], [5.091, 4.768, 18.319], [1.519, 4.539, 20.412], [8.49, 10.082, 18.33], [1.517, 2.084, 17.731], [8.676, 2.025, 17.742], [6.772, 8.672, 20.126], [4.898, 9.621, 14.555], [3.268, 5.952, 19.932], [1.502, 5.248, 18.191], [10.175, 5.928, 17.72], [8.517, 3.097, 21.94], [8.519, 9.788, 20.407], [10.266, 3.426, 20.123], [8.25, 3.468, 16.443], [10.269, 8.672, 20.123], [1.518, 9.787, 20.409], [8.514, 0.655, 21.881], [5.216, 7.277, 17.707], [8.804, 8.869, 16.663], [5.653, 4.006, 13.966], [10.265, 1.952, 21.509], [6.768, 3.426, 20.126], [1.511, 9.044, 16.379], [6.771, 5.954, 19.934], [5.002, 10.023, 18.221], [3.184, 10.253, 16.323], [6.652, 5.79, 14.08], [8.535, 8.685, 14.781], [5.021, 0.652, 21.88], [3.271, 3.423, 20.12], [1.52, 3.096, 21.933], [10.396, 0.995, 17.925], [6.767, 0.703, 19.922], [5.02, 8.347, 21.938], [3.663, 4.984, 16.077], [3.27, 8.673, 20.123], [2.596, 3.352, 12.859], [6.771, 7.201, 21.52], [8.323, 7.184, 17.676], [3.199, 1.022, 17.883], [6.767, 1.948, 21.51], [8.525, 4.68, 18.223], [4.873, 2.037, 17.767], [1.511, 0.655, 21.88], [6.675, 0.84, 17.74], [10.292, 10.305, 16.352], [3.418, 5.959, 17.672], [2.99, 7.688, 16.65], [10.63, 7.692, 16.946], [1.504, 9.998, 18.313], [8.516, 5.906, 21.897], [10.268, 7.203, 21.519], [5.016, 3.095, 21.94], [5.02, 4.539, 20.414], [3.266, 0.7, 19.927], [1.202, 9.062, 14.431], [5.019, 5.905, 21.889], [6.967, 5.04, 16.048], [6.709, 2.251, 16.171], [6.654, 2.575, 12.838], [3.686, 0.404, 14.608], [7.113, 10.551, 11.522], [1.042, 3.186, 14.858], [9.946, 4.946, 15.874], [3.543, 2.206, 15.135], [4.949, 3.433, 16.013]]}, "run_times": ["melt and quench of 2 cells with the learned potential PET-MAD, 64 runs (152 atoms): 3,425 to 6,943 s each on 4 vCPUs (AMD EPYC, Intel Xeon).", "r²SCAN relaxation, 128 runs (152 atoms): 103 to 882 s each on 16 vCPUs (AMD EPYC, Intel Xeon).", "HSE06 single point, 4 runs (152 atoms): 341 to 690 s each on 16 vCPUs (AMD EPYC, Intel Xeon)."]}